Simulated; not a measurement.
{"formula": "Rb3BP2", "space_group": "C2/c", "property": "relaxed structure and formation energy", "method": {"name": "r²SCAN+rVV10", "program": "dft", "known_error": "On compounds with a large volume per atom in our tests, it missed measured formation enthalpies by 0.06 eV per atom and volumes by 1.7% on average. Its competing phases and elements may have used one too. Put on one zero, their energies agreed within 0.13 meV per atom in nine of ten, but about one magnetic run in fifty ended in another state."}, "notes": ["A learned potential took the relaxation's first steps, and DFT finished it. No distortion of lower symmetry was looked for, except any that an order of spins or orbitals brings, so the crystal may be unstable against one.", "The hull is built from a list of measured and predicted phases of these elements, in the same method. Most of those were relaxed by a learned potential and then loosely by DFT, which in a few left the potential's cell as it was.", "A label such as Rb1 counts that element's sites, in the structure's order.", "Our list of phases has no other structure of this formula, so none was compared.", "The gap in r²SCAN+rVV10 is typically 20 to 30% too narrow, by our tests."], "values": {"formation_energy_eV_per_atom": -0.542, "energy_above_hull_meV_per_atom": 0, "cohesive_energy_eV_per_atom": 3.19, "band_gap_eV": 2.05, "gap_is_direct": false, "least_direct_gap_eV": 2.13, "density_g_per_cm3": 2.87, "volume_Å3_per_atom": 31.79, "magnetic_order": "none", "dimensions_of_bonding": 3, "is_polar": false, "nearest_neighbours_Å": {"B–P": 1.77, "Rb–B": 3.18}, "neighbours": {"Rb1": "1 B at 3.40 Å, 6 P (2 at 3.53, 2 at 3.55 and 2 at 3.86 Å) and 6 Rb (2 at 3.55, 2 at 4.22 and 2 at 4.33 Å)", "Rb2": "2 B at 3.18 and 3.37 Å, 6 P at 3.41 to 3.99 Å and 5 Rb at 3.55 to 4.33 Å", "B": "2 P at 1.77 Å (178° apart) and 5 Rb (2 at 3.18, 2 at 3.37 and 1 at 3.40 Å)", "P": "1 B at 1.77 Å and 8 Rb at 3.41 to 3.86 Å"}, "lowest_mixture_of_other_formulas": [{"formula": "Rb5P4", "space_group": "C2/m", "share_of_atoms": 0.536, "formation_energy_eV_per_atom": -0.521, "structure_is_by_analogy": true}, {"formula": "Rb3P", "space_group": "P6_3/mmc", "share_of_atoms": 0.27, "formation_energy_eV_per_atom": -0.301, "structure_is_by_analogy": true}, {"formula": "B6P", "space_group": "R-3m", "share_of_atoms": 0.194, "formation_energy_eV_per_atom": -0.326, "structure_is_from": "the Materials Project"}], "energy_above_that_mixture_meV_per_atom": -118}, "measured": ["Measured at an unlisted temperature: a = 9.533 Å, b = 9.229 Å, c = 9.418 Å and β = 110.53° (Zeitschrift für Kristallographie 210, 779, 1995; COD 8103471). The relaxed volume is 1.7% smaller. In the measured cell, the relaxed fractional coordinates put every atom within 0.03 Å of its measured place.", "Measured: volume 32.33 Å³/atom (diffraction)."], "structure": {"cell": {"a": 9.472, "b": 9.154, "c": 9.412, "beta": 110.79}, "sites": [["Rb", "4e", 0, 0.1545, 0.25], ["Rb", "8f", 0.2069, 0.4493, 0.9836], ["B", "4e", 0, 0.7829, 0.25], ["P", "8f", 0.1221, 0.22, 0.6447]], "relaxed_in": "r²SCAN+rVV10", "before_relaxation": {"source": "a measured one from the Crystallography Open Database", "space_group": "C2/c", "cell": {"a": 9.533, "b": 9.229, "c": 9.418, "beta": 110.53}, "sites": [["Rb", "4e", 0, 0.1563, 0.25], ["Rb", "8f", 0.2079, 0.4501, 0.9823], ["B", "4e", 0, 0.7853, 0.25], ["P", "8f", 0.1213, 0.2207, 0.6448]]}}, "notes_on_the_results": {"notes": ["The formation energy is relative to bcc Rb, α-rhombohedral B and black P (measured enthalpies usually start from red P or else from white P, which lies higher).", "The relaxed crystal is itself among the listed phases, one from the Materials Project, and the Materials Project or the COD lists a sample in its space group.", "No moments survive from a start with parallel spins.", "The band gap is indirect, from the zone-boundary point k = (0, 1, 0) to Γ. The least direct gap lies at a point near k = (0.58, 0, −0.45). Here k is in the reciprocal axes of the conventional cell."]}, "run_times": {"relaxation_and_ground_state": ["r²SCAN+rVV10 single point (12 atoms, 30 k-points, spin-polarised): 17 s on 4 vCPUs (AMD EPYC).", "r²SCAN+rVV10 single point (12 atoms, 96 k-points): 8 s on 16 vCPUs (AMD EPYC).", "r²SCAN+rVV10 relaxation (12 atoms, 30 k-points, 5 steps): 9 s on 16 vCPUs (AMD EPYC).", "r²SCAN+rVV10 single point with band energies, 2 runs (12 atoms, 30 k-points): 6 s (bands at 30 k-points) and 9 s (bands at 72 k-points) on 16 vCPUs.", "r²SCAN+rVV10 single point with band energies (12 atoms, 30 k-points, bands at 15 k-points): 13 s on 4 vCPUs (AMD EPYC).", "Together these used 11 vCPU-minutes."]}}